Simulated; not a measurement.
{"formula": "Ta3Rh4In", "space_group": "Pmma", "property": "relaxed structure and formation energy", "method": {"name": "r²SCAN", "program": "dft", "known_error": "On alloys and other crystals with few anions or none in our tests, it missed measured formation enthalpies by 0.05 eV per atom and volumes by 1.5% on average. Its competing phases and elements may have used any of our builds. Put on one zero, their energies agreed within 0.13 meV per atom in nine of ten, but about one magnetic run in fifty ended in another state."}, "notes": ["A learned potential took the relaxation's first steps, and DFT finished it. No distortion of lower symmetry was looked for, except any that an order of spins or orbitals brings, so the crystal may be unstable against one.", "The values with spin–orbit coupling rest on a further run, with no atom moved. All the others leave it out.", "The hull is built from a list of measured and predicted phases of these elements, in the same method. Most of those were relaxed by a learned potential and then loosely by DFT, which in a few left the potential's cell as it was.", "In our tests the cohesive energies of 22 transition metals missed by 0.4 eV per atom on average, and a compound carries its elements' errors in proportion.", "The states at the Fermi level are averaged over about 0.1 eV.", "A label such as Ta1 counts that element's sites, in the structure's order.", "The formation energy is relative to bcc Ta, fcc Rh and tetragonal In.", "Our list of phases has no other structure of this formula, so none was compared."], "values": {"formation_energy_eV_per_atom": -0.469, "energy_above_hull_meV_per_atom": 69, "cohesive_energy_eV_per_atom": 6.47, "band_gap_eV": 0.0, "states_at_fermi_level_per_eV_per_atom": 0.63, "unenhanced_sommerfeld_coefficient_mJ_per_K2_per_mol_of_atoms": 1.49, "density_g_per_cm3": 14.0, "volume_Å3_per_atom": 15.85, "magnetic_order": "none", "formation_energy_with_spin_orbit_eV_per_atom": -0.473, "band_gap_with_spin_orbit_eV": 0.0, "states_at_fermi_level_with_spin_orbit_per_eV_per_atom": 0.64, "dimensions_of_bonding": 3, "is_polar": false, "nearest_neighbours_Å": {"Ta–Rh": 2.71, "Rh–In": 2.78}, "neighbours": {"Ta1": "8 Rh (4 at 2.76 and 4 at 2.78 Å), 2 In at 2.90 Å and 2 Ta at 2.96 Å [cuboctahedron]", "Ta2": "8 Rh (6 at 2.74 and 2 at 2.83 Å) and 4 Ta (2 at 2.90 and 2 at 2.96 Å) [anticuboctahedron]", "Ta3": "8 Rh (2 at 2.71, 4 at 2.76 and 2 at 2.90 Å), 2 Ta at 2.90 Å and 2 In at 2.99 Å [anticuboctahedron]", "Rh1": "6 Ta (2 at 2.74, 2 at 2.76 and 2 at 2.78 Å), 2 In at 2.81 Å and 4 Rh (1 at 2.85, 2 at 2.92 and 1 at 2.95 Å) [cuboctahedron]", "Rh2": "6 Ta at 2.71 to 2.90 Å, 2 In at 2.78 Å and 4 Rh (1 at 2.86, 2 at 2.92 and 1 at 2.94 Å) [anticuboctahedron]", "In": "8 Rh (4 at 2.78 and 4 at 2.81 Å) and 4 Ta (2 at 2.90 and 2 at 2.99 Å) [cuboctahedron]"}, "lowest_mixture_of_other_formulas": [{"formula": "Ta2Rh2In", "space_group": "I4/mmm", "share_of_atoms": 0.625, "formation_energy_eV_per_atom": -0.481, "structure_is_by_analogy": true}, {"formula": "TaRh2", "space_group": "I4_1/amd", "share_of_atoms": 0.375, "formation_energy_eV_per_atom": -0.633, "structure_is_from": "our own calculations"}], "energy_above_that_mixture_meV_per_atom": 69}, "structure": {"cell": {"a": 9.159, "b": 5.793, "c": 4.78}, "sites": [["Ta", "2a", 0, 0, 0], ["Ta", "2e", 0.25, 0, 0.392], ["Ta", "2f", 0.25, 0.5, 0.4024], ["Rh", "4h", 0, 0.2456, 0.5], ["Rh", "4k", 0.25, 0.2466, 0.8802], ["In", "2b", 0, 0.5, 0]], "relaxed_in": "r²SCAN", "before_relaxation": {"source": "a calculated one from the Alexandria database", "space_group": "Pmma", "cell": {"a": 9.234, "b": 5.824, "c": 4.825}, "sites": [["Ta", "2a", 0, 0, 0], ["Ta", "2e", 0.25, 0, 0.3895], ["Ta", "2f", 0.25, 0.5, 0.4001], ["Rh", "4h", 0, 0.2455, 0.5], ["Rh", "4k", 0.25, 0.2465, 0.8793], ["In", "2b", 0, 0.5, 0]]}}, "notes_on_the_results": {"notes": ["No lower state came from starting with parallel or opposed spins."]}, "run_times": {"relaxation_and_ground_state": ["The learned potential PET-MAD, first guess at the structure, which DFT may not use (16 atoms): 8 s on 4 vCPUs (AMD EPYC).", "r²SCAN single point, 4 runs (16 atoms): from 18 s (120 k-points, light settings) to 38 s (36 k-points, spin-polarised) on 4 vCPUs (Intel Xeon), summing to 95 s.", "r²SCAN single point, 9 runs: from 13 s (16 atoms, 336 k-points) to 43 s (32 atoms, 60 k-points, spin-polarised, light settings) on 16 vCPUs (Intel Xeon), summing to 3.9 min.", "r²SCAN relaxation (16 atoms, 144 k-points, 5 steps): 25 s on 16 vCPUs (Intel Xeon).", "r²SCAN single point with band energies (16 atoms, 180 k-points, bands at 170 k-points): 31 s on 16 vCPUs (Intel Xeon).", "r²SCAN single point with density of states (16 atoms, 90 k-points, 720-point k-mesh for the density of states): 13 s on 16 vCPUs (AMD EPYC).", "r²SCAN+SOC single point with density of states (16 atoms, 90 k-points, 720-point k-mesh for the density of states): 1.7 min on 16 vCPUs (Intel Xeon).", "Together these used 1.9 vCPU-hours."]}}